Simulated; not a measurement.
{"formula": "BiSI", "space_group": "Pnma", "property": "relaxed structure and ground state", "method": {"name": "r²SCANh", "program": "dft", "in_general": "The crystal is relaxed with density functional theory in a plane-wave PAW code, using r²SCANh, a hybrid of r²SCAN with a tenth of exact exchange, with spin. DFT starts from a learned potential's guess (PET-MAD or PET-OMat) where that lies near the starting structure, and from the starting structure too where the guess goes far. A few collinear magnetic orders are tried wherever a moment survives, and the relaxation keeps the starting symmetry unless such an order lowers it. All this is at 0 K, for perfectly ordered crystals, without zero-point energy, spin–orbit coupling, a Hubbard U or long-range dispersion forces. Here r²SCAN relaxes each crystal first and searches its magnetic orders. r²SCANh then relaxes it again on a coarser k-mesh, and its energy is corrected to the usual mesh by the change that r²SCAN shows between the two. That leaves an error of about 2 meV per atom in an insulator, and up to 20 in a metal. Where both functionals give a crystal no moments and a gap of over 0.15 eV, and r²SCAN shows that the coarser mesh displaces its structure, that is corrected in the same way.", "caveats": ["Spin–orbit coupling, which is left out, may narrow this gap. In our tests on 266 insulators with bismuth, pooled over methods from PBE and r²SCAN to hybrids and G₀W₀, it took 0.45 eV off the gap in the median, and up to 1.7."]}, "values": {"volume_Å3_per_atom": 32.63, "density_g_per_cm3": 6.24, "formation_energy_eV_per_atom": -0.484, "band_gap_eV": 2.69, "least_direct_gap_eV": 2.7, "magnetic_order": "none"}, "structure": {"cell": {"a": 8.771, "b": 4.19, "c": 10.655}, "sites": [["Bi", "4c", 0.1181, 0.25, 0.1238], ["S", "4c", 0.3422, 0.25, 0.4589], ["I", "4c", 0.5154, 0.25, 0.8226]], "relaxed_in": "r²SCANh", "starting_structure": "a measured one from the Crystallography Open Database", "before_relaxation": {"space_group": "Pnma", "cell": {"a": 8.46, "b": 4.14, "c": 10.15}, "sites": [["Bi", "4c", 0.13, 0.25, 0.127], ["S", "4c", 0.325, 0.25, 0.46], ["I", "4c", 0.48, 0.25, 0.82]]}}, "measured": ["Measured at an unlisted temperature: a = 8.460 Å, b = 4.140 Å and c = 10.150 Å (Dönges, Zeitschrift für anorganische und allgemeine Chemie 263, 112, 1950; COD 1535800). The relaxed volume is 10.2% larger. In the measured cell, the relaxed fractional coordinates put every atom within 0.31 Å of its measured place."], "notes_on_the_results": {"notes": ["Relaxed BiSI: space group Pnma, 12 atoms in the primitive cell, 32.63 Å³ per atom, 6.24 g/cm³", "Neighbours: Bi has 3 S (1 at 2.58 and 2 at 2.76 Å) and 2 I at 3.20 Å. S has 3 Bi (1 at 2.58 and 2 at 2.76 Å). I has 2 Bi at 3.20 Å (82° apart). The shortest Bi–Bi distance is 3.95 Å.", "The strongest bonds, judged by their lengths, form chains, and the shortest contact between those is S–I at 3.69 Å.", "DFT ends in this structure both from the starting structure and from a learned potential's guess.", "Formation energy: −0.484 eV per atom, from rhombohedral Bi (space group R-3m), orthorhombic S₈ (space group Fddd) and solid I₂ (space group Cmce).", "Magnetism: no moments.", "r²SCAN had relaxed the crystal to 32.75 Å³ per atom.", "Band gap (r²SCANh): 2.69 eV, indirect, from a point near k = (0, 0, 0.37) to a point near k = (0.22, 0, 0.37). At their nearest, the two edges' k-points lie 0.16 Å⁻¹ apart. The least direct gap is 2.70 eV, at a point near k = (0.22, 0, 0.37). Spin–orbit coupling, which is left out, may narrow this gap. In our tests on 266 insulators with bismuth, pooled over methods from PBE and r²SCAN to hybrids and G₀W₀, it took 0.45 eV off the gap in the median, and up to 1.7. On this structure r²SCAN's gap is 2.20 eV, from a point near k = (0.33, 0, 0.11) to a point near k = (0.22, 0, 0.37), and its least direct gap is 2.21 eV. Here k is in the reciprocal axes of the conventional cell."]}, "run_times": {"this_calculation": ["r²SCAN single point, 4 runs (12 atoms): from 9 s (20 k-points) to 20 s (108 k-points) on 4 vCPUs (Intel Xeon), summing to 67 s.", "r²SCAN relaxation, 3 runs (12 atoms): from 15 s (16 k-points, 6 steps) to 53 s (36 k-points, 9 steps) on 4 vCPUs (Intel Xeon), summing to 87 s.", "r²SCAN relaxation (12 atoms, 108 k-points, 2 steps): 17 s on 16 vCPUs (Intel Xeon).", "r²SCANh relaxation (12 atoms, 20 k-points, 5 steps): 67 s on 16 vCPUs (AMD EPYC).", "r²SCAN single point with band energies, 2 runs (12 atoms, 36 k-points): 8 s (bands at 68 k-points) and 13 s (bands at 46 k-points) on 16 vCPUs (AMD EPYC).", "r²SCAN single point with band energies, 2 runs (12 atoms, 36 k-points): 13 s (bands at 10 k-points) and 21 s (bands at 36 k-points) on 4 vCPUs (Intel Xeon).", "r²SCANh single point with band energies (12 atoms, 32 k-points, bands at 5 k-points): 32 s on 16 vCPUs (AMD EPYC).", "Together these used 49 vCPU-minutes."]}}